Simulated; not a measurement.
{"formula": "ZnAlSbTe", "space_group": "R3m", "property": "point defect", "of": {"defect": "O on Sb's site"}, "method": {"name": "HSE06 supercell at one k-point, with the atoms held where r²SCAN+rVV10 left them after a search in PBEsol, and corrected for its size", "program": "VASP 6.6.1, with our DFT code for the band gap and the permittivities, and pydefect 0.10.1 for the correction", "known_error": "Twenty donors' levels were 0.13 eV from measured ones on average, but the eight deeper than 0.1 eV were 0.3 off and the worst 1.2."}, "notes": ["Charges from +1 to −3 were calculated, in a supercell of 48 atoms whose images lie 11.5 Å apart. There, at one mean-value k-point, away from Γ, VASP relaxed 20 defect structures with PBEsol, and then, with r²SCAN+rVV10, the best at each charge that the defect held. A relaxation stops, often at its first step in the second functional, once it is predicted to gain under 4 meV more in the first or 8 meV in the second, and that gain is counted. One that runs out of steps may have up to 50 meV left. The size correction (after Kumagai and Oba) uses a static permittivity of 11.0 to 11.2 by axis.", "Only the nearest neighbours are listed, so longer bonds may be left out.", "The remaining notes are on the crystal's structure and ground state.", "The gap in r²SCAN+rVV10 is typically 20 to 30% too narrow, by our tests.", "With spin–orbit coupling a gap in r²SCAN+rVV10 is usually too narrow, so it needn't be nearer the real one than the gap without."], "values": {"host_band_gap_eV": 2.05, "stable_charges": [1, -1], "transition_levels": [{"charges": "+1/-1", "above_valence_band_eV": 0.88, "below_conduction_band_eV": 1.17}]}, "structure": {"cell": {"a": 4.33, "c": 21.197}, "sites": [["Zn", "3a", 0, 0, 0], ["Al", "3a", 0, 0, 0.4969], ["Sb", "3a", 0, 0, 0.1229], ["Te", "3a", 0, 0, 0.6225]], "relaxed_in": "r²SCAN+rVV10", "starting_structure": "a calculated one from the Alexandria database"}, "ground_state": {"method": "r²SCAN+rVV10", "program": "our DFT code", "energy_above_hull_meV_per_atom": 9, "magnetic_order": "none"}, "notes_on_the_results": {"notes": ["VASP then ran HSE06 on five of the defect's structures and on the perfect cell, with the atoms held. Those are the states that were stable in r²SCAN or might become so, and the hybrid hasn't tested any other charge. The valence-band top is the perfect cell's highest level, moved by r²SCAN's step from its k-point to the true top, and the gap of 2.1 eV is HSE06's by our DFT code. These values leave out spin–orbit coupling, which narrows the ground state's gap by 0.22 eV.", "As the Fermi level rises through the gap, the defect's charge goes from +1 to −1. (+1/−1) lies 0.88 eV above the valence-band top and 1.17 eV below the conduction-band bottom. It takes more than one electron at once (negative U), and there the charge 0 lies 0.50 eV higher.", "Counting from the valence-band top, the study from r²SCAN+rVV10's energies, in the same gap, has (+1/−1) at 0.81 eV; (−1/−3) at 2.00 eV.", "At a charge of +1, it has 3 Al at 1.92 to 1.95 Å, where Sb had 1 Zn at 2.60 Å and 3 Al at 2.64 Å (of which 1 Zn is now 4.14 Å away), and lies 0.7 Å off the site, and one Zn atom has moved 0.8 Å away from the defect's site. At a charge of −1, it has 2 Al at 1.74 Å, where Sb had 1 Zn at 2.60 Å and 3 Al at 2.64 Å (of which 1 Zn is now 3.15 Å away and 1 Al is now 3.25 Å away), and lies 1.2 Å off the site, and one Zn atom has moved 1.3 Å off its site."]}, "run_times": {"this_property": ["Our DFT code, r²SCAN single point, 2 runs (4 atoms): 4 s (108 k-points) and 7 s (392 k-points) on 4 vCPUs (Intel Xeon 6975P-C).", "Our DFT code, r²SCAN single point with band energies, 3 runs (4 atoms): from 6 s (196 k-points, bands at 4 k-points) to 7 s (108 k-points, bands at 9 k-points) on 4 vCPUs, summing to 20 s.", "Our DFT code, HSE06 single point (4 atoms, 108 k-points): 27 s on 16 vCPUs (AMD EPYC).", "Our DFT code, r²SCAN DFPT Γ-point phonons, permittivity and Born charges with their ground state (4 atoms, 196 k-points, further k-points of its own for the field's response): 30 s on 16 vCPUs (AMD EPYC).", "pydefect, finite-size charge corrections, 25 runs: 2 to 3 s each on 4 vCPUs, summing to 52 s.", "Its runs, timed or not, include those on the perfect crystal, and the semilocal search for the defect's structures."]}}